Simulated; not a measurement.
{"formula": "NaLiTeSe3", "space_group": "P2_1/m", "property": "spin–orbit splittings at the band edges", "method": {"name": "r²SCAN with spin–orbit coupling", "program": "dft", "known_error": "In our tests on 11 semiconductors with no atom heavier than tellurium, r²SCAN's split-off energies were typically 5% under the measured ones (in Carrier and Wei, arXiv:cond-mat/0403409), while its gaps are usually too narrow, and its spin splittings have had only one test against measurement (Sakano et al., arXiv:1205.3005)."}, "notes": ["The bands, and so the gap, were made self-consistent with spin–orbit coupling, with no atom moved.", "The crystal has an inversion, which with time reversal keeps every level twofold, so no band's spins are split.", "Coordinates of k are in the reciprocal axes of the conventional cell.", "The remaining notes are on the crystal's structure and ground state.", "Without spin–orbit coupling, a narrow gap in r²SCAN+rVV10 of a compound of Sb, Te, Hg or Tl can be too wide as well as too narrow."], "structure": {"cell": {"a": 7.313, "b": 4.045, "c": 10.318, "beta": 102.24}, "sites": [["Na", "2e", 0.1353, 0.25, 0.1699], ["Li", "2e", 0.8724, 0.25, 0.4288], ["Te", "2e", 0.3656, 0.25, 0.822], ["Se", "2e", 0.0144, 0.25, 0.6796], ["Se", "2e", 0.5231, 0.25, 0.3301], ["Se", "2e", 0.7377, 0.25, 0.0077]], "relaxed_in": "r²SCAN+rVV10", "starting_structure": "a calculated one from the Alexandria database"}, "values": {"r²SCAN_gap_without_the_coupling_eV": 0.88, "r²SCAN_gap_with_the_coupling_eV": 0.79, "valence_top_at": "near k = (0.5, 0.16, 0)", "conduction_bottom_at": "zone-boundary point k = (0, 0, 0.5)", "valence_spin_splitting_meV": 0, "valence_spin_splitting_coefficient_α_eV_Å": 0, "conduction_spin_splitting_meV": 0, "conduction_spin_splitting_coefficient_α_eV_Å": 0}, "ground_state": {"method": "r²SCAN+rVV10", "program": "dft", "energy_above_hull_meV_per_atom": 39, "magnetic_order": "none"}, "notes_on_the_results": {"notes": ["Without the coupling, neither edge is a threefold level that lies clear of the other bands, so no split-off energy is given."]}, "run_times": {"this_property": ["r²SCAN single point, 2 runs (12 atoms): 8 s (36 k-points) and 27 s (120 k-points) on 4 vCPUs (Intel Xeon).", "r²SCAN single point with band energies, 2 runs (12 atoms, 80 k-points): 13 s (bands at 151 k-points) and 17 s (bands at 59 k-points) on 16 vCPUs (Intel Xeon).", "r²SCAN single point with band energies (12 atoms, 80 k-points, bands at 17 k-points): 39 s on 4 vCPUs (Intel Xeon).", "r²SCAN+SOC single point with band energies (12 atoms, 48 k-points, with a search for the band edges over many further k-points): 1.8 min on 16 vCPUs (Intel Xeon).", "Together these used 42 vCPU-minutes."]}}